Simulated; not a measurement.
{"formula": "Ag3GaAl", "space_group": "Cmcm", "property": "relaxed structure and formation energy", "method": {"name": "r²SCAN", "program": "dft", "known_error": "On alloys and other crystals with few anions or none in our tests, it missed measured formation enthalpies by 0.05 eV per atom and volumes by 1.5% on average. Its competing phases and elements may have used any of our builds. Put on one zero, their energies agreed within 0.13 meV per atom in nine of ten, but about one magnetic run in fifty ended in another state."}, "notes": ["A learned potential took the relaxation's first steps, and DFT finished it. No distortion of lower symmetry was looked for, except any that an order of spins or orbitals brings, so the crystal may be unstable against one.", "The hull is built from a list of measured and predicted phases of these elements, in the same method. Most of those were relaxed by a learned potential and then loosely by DFT, which in a few left the potential's cell as it was.", "In our tests the cohesive energies of 22 transition metals missed by 0.4 eV per atom on average, and a compound carries its elements' errors in proportion.", "The states at the Fermi level are averaged over about 0.1 eV.", "A label such as Ag1 counts that element's sites, in the structure's order.", "The formation energy is relative to fcc Ag, α-Ga and fcc Al.", "Our list of phases has no other structure of this formula, so none was compared."], "values": {"formation_energy_eV_per_atom": 0.03, "energy_above_hull_meV_per_atom": 81, "cohesive_energy_eV_per_atom": 2.98, "band_gap_eV": 0.0, "states_at_fermi_level_per_eV_per_atom": 0.24, "unenhanced_sommerfeld_coefficient_mJ_per_K2_per_mol_of_atoms": 0.57, "density_g_per_cm3": 8.29, "volume_Å3_per_atom": 16.84, "magnetic_order": "none", "dimensions_of_bonding": 3, "is_polar": false, "nearest_neighbours_Å": {"Ag–Al": 2.63, "Ga–Al": 2.64}, "neighbours": {"Ag1": "4 Al (2 at 2.63 and 2 at 2.88 Å), 1 Ga at 2.65 Å and 6 Ag (2 at 2.88 and 4 at 2.92 Å)", "Ag2": "3 Al (2 at 2.79 and 1 at 3.16 Å), 6 Ag at 2.86 to 2.94 Å and 4 Ga (2 at 2.91 and 2 at 3.07 Å)", "Ga": "1 Al at 2.64 Å, 9 Ag (1 at 2.65, 4 at 2.91 and 4 at 3.07 Å) and 2 Ga at 2.88 Å [cuboctahedron]", "Al": "10 Ag at 2.63 to 3.16 Å and 1 Ga at 2.64 Å"}, "lowest_mixture_of_other_formulas": [{"formula": "Ag3Al", "space_group": "R3", "share_of_atoms": 0.8, "formation_energy_eV_per_atom": -0.064, "structure_is_from": "the Materials Project"}, {"formula": "Ga", "share_of_atoms": 0.2}], "energy_above_that_mixture_meV_per_atom": 81}, "structure": {"cell": {"a": 4.347, "b": 13.542, "c": 5.721}, "sites": [["Ag", "4c", 0, 0.2072, 0.25], ["Ag", "8f", 0, 0.3914, -0.0005], ["Ga", "4c", 0, 0.0119, 0.25], ["Al", "4c", 0, 0.8166, 0.25]], "relaxed_in": "r²SCAN", "before_relaxation": {"source": "a calculated one from the Alexandria database", "space_group": "Cmcm", "cell": {"a": 4.32, "b": 13.726, "c": 5.884}, "sites": [["Ag", "4c", 0, 0.2068, 0.25], ["Ag", "8f", 0, 0.3916, 0.0005], ["Ga", "4c", 0, 0.0112, 0.25], ["Al", "4c", 0, 0.8175, 0.25]]}}, "notes_on_the_results": {"notes": ["No lower state came from starting with parallel spins."]}, "run_times": {"relaxation_and_ground_state": ["The learned potential PET-MAD, first guess at the structure, which DFT may not use (10 atoms): 17 s on 4 vCPUs (AMD EPYC).", "r²SCAN single point, 5 runs (10 atoms): from 9 s (48 k-points, spin-polarised) to 24 s (540 k-points) on 4 vCPUs (AMD EPYC), summing to 78 s.", "r²SCAN relaxation, 2 runs (10 atoms): 8 s (216 k-points, 5 steps) and 12 s (540 k-points, 4 steps) on 16 vCPUs (AMD EPYC).", "r²SCAN single point with band energies (10 atoms, 270 k-points, bands at 238 k-points): 15 s on 16 vCPUs (AMD EPYC).", "Together these used 16 vCPU-minutes."]}}